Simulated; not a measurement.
{"formula": "VOs", "space_group": "Pm-3m", "property": "plasma frequency and Fermi velocity", "method": {"name": "r²SCAN", "program": "The DFT code and BoltzTraP2 26.3.1", "known_error": "In our tests on 28 metals, its plasma frequencies missed the measured ones by 13% in the median and were mostly too high, most of all in the magnets Fe and FeSn, at 1.7 and 2.6 times the measured."}, "notes": ["BoltzTraP2 interpolated the bands from 280 irreducible k-points. The sums over the Fermi surface are at 300 K, without spin–orbit coupling. The plasma frequency is Drude's, unscreened. All electrons are taken to have one mean free path λ, which isn't calculated. Correlations that make electrons heavier are left out.", "These are the figures of the magnetic order that is given, and can change much with that order.", "The remaining notes are on the crystal's structure and ground state.", "r²SCAN can give a metal moments that are too large, or that the real one lacks, and can choose the wrong order."], "structure": {"cell": {"a": 3.009}, "sites": [["V", "1a", 0, 0, 0], ["Os", "1b", 0.5, 0.5, 0.5]], "relaxed_in": "r²SCAN", "starting_structure": "a calculated one from the Materials Project"}, "values": {"plasma_frequency_eV": 6.71, "rms_fermi_velocity_1e5_m_per_s": 5.57, "resistivity_times_mean_free_path_1e-16_ohm_m2": 6.37, "spin_polarisation_of_current_percent": 62}, "ground_state": {"method": "r²SCAN", "program": "dft", "energy_above_hull_meV_per_atom": 13, "magnetic_order": "ferromagnetic"}, "notes_on_the_results": {"notes": ["The mean plasma frequency is 6.05 eV for the majority spin and 2.92 eV for the minority spin, which add in squares. In these sums the two spins have 0.63 and 0.13 states per eV and atom, with root-mean-square velocities of 5.51 and 5.83 × 10⁵ m/s. With one relaxation time, the current's spin polarisation is 62%, in favour of the majority spin."]}, "run_times": {"this_property": ["r²SCAN single point with band energies, 3 runs (2 atoms, 8,788 k-points, spin-polarised): from 11 s (bands at 280 k-points) to 14 s (bands at 320 k-points) on 4 vCPUs (AMD EPYC), summing to 37 s.", "BoltzTraP2, band interpolation and Boltzmann transport, 2 runs (2 atoms, 11 bands): 19 s (280 irreducible k-points) and 25 s (110 irreducible k-points) on 4 vCPUs (AMD EPYC).", "Together these used 5.4 vCPU-minutes."]}}